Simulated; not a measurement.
{"material": "amorphous SiO₂/largely crystalline HfO₂ with an oxide layer of 50% Al and 50% Ga", "family": "dipole layers between amorphous silica and largely crystalline hafnia", "design": {"dopant": "Ga", "codopant": "Al", "share": 50}, "added_cations_1e14_per_cm2": {"Al": 3.63, "Ga": 3.63}, "method": "Learned potentials made this structure. NEP89 quenched the two films, and PET-MAD relaxed them, and then, with every mass set to 25 u, melted the middle of the stack at 5000 K, held it at 3200 K for 4.5 ps, cooled it to 1400 K in 9 ps and then to 100 K, and relaxed it. r²SCAN at 500 eV (PAW, Γ point, dipole correction) then relaxed it for up to 12 steps, towards 0.12 eV/Å. Atoms tagged 0 stayed where the potentials put them, and those tagged 2 moved as one body. The undoped stacks' and crystalline oxides' values were calculated beforehand in the DFT code, with the same PAW files. A threshold shift is the vacuum step of a blank, which is the same stack with a layer of HfO₂, less this stack's.", "check_against_measurements": "This method missed its check: for six elements, differences between mean shifts were 0.32 V off, where 0.25 was allowed and predicting no change gives 0.44. That supports a large change's direction, and not its size. The other quantities are unchecked. Measured with Al alone, in other stacks: +40 mV for each 10¹⁴/cm² (Suarez-Segovia et al., IEEE Electron Device Letters), and +0.12 V for 0.56 nm of its oxide (Zheng et al., IEEE Transactions on Electron Devices, 2022). No measured shift was compared for Ga.", "limits": "There is no silicon channel, gate metal or fixed charge, and the layer was put at the interface by hand. The potentials have no explicit long-range electrostatics. PET-MAD's energies favour large dipoles more than r²SCAN's do, so it probably exaggerates differences between layers. The slab's free faces can set its gap. The melt's height is fixed by an assumed volume for each oxide, which the added thickness mostly repeats.", "note": "This is one small glass. Its step scatters from glass to glass by 0.6 to 1.2 V, depending on the layer, so only the mean of many is a prediction. A state's shares are as the DFT code divides it among the atoms, and another division would give other shares.", "zero_of_the_shifts": "The blank only adds HfO₂ to HfO₂, which should shift nothing, yet its vacuum step lies 0.26 ± 0.05 V from that of the stack with no layer, for an unknown cause. So the zero of these shifts is unsure by about that much, and those from the blank were mostly more negative than the measured ones.", "threshold_shift_of_all_cells_V": {"mean": 0.173, "standard_error": 0.076, "cells": 128, "mean_from_the_stack_with_no_layer": 0.437}, "r2SCAN": {"vacuum_step_hafnia_less_silica_eV": -2.56, "slab_gap_eV": 3.265, "highest_filled_state_shares": {"O": 0.95, "Si": 0.02, "Hf": 0.01, "Al": 0.01, "Ga": 0.0}, "lowest_empty_state_shares": {"O": 0.39, "Si": 0.0, "Hf": 0.61, "Al": 0.01, "Ga": 0.0}, "threshold_shift_V": 0.706, "largest_force_left_eV_per_angstrom": 0.086, "dopants": {"Al": {"effective_coordination_number": 4.13, "oxygen_bond_angstrom": 1.79, "share_of_its_oxygens_on_Si": 0.18, "share_of_its_oxygens_on_Hf": 0.82}, "Ga": {"effective_coordination_number": 4.45, "oxygen_bond_angstrom": 1.9, "share_of_its_oxygens_on_Si": 0.39, "share_of_its_oxygens_on_Hf": 0.78}}, "Si_O_Si_bridges": 43, "oxygens_on_one_Si": 10, "O_O_bonds": 0}, "structure_from_the_learned_potentials": {"cell_angstrom": [10.5, 10.5, 29.0], "elements": "O O O O O O O O O O Si O O Si O Si O Si Si Si O O Si O Si Si O O O O O O O O O Si Si Si Si O O O O Si Si Si Si O O O O O O Si O Si Si Si O Si Si O O O Si O O O O O O O Hf O O Hf O O O Hf Hf O Hf O Hf Hf Hf Hf O Hf O O Hf O O O Hf Hf Hf O O O O O O O O O O O O Hf Hf O Hf Hf O O O Hf O O Hf O O O O O Hf O O O O O O Hf O O Hf O O O O Hf O Al Ga Al O O Ga O O Al O O O O O O Ga Ga O Al", "tags": "00000010100110011001011100111000000101111111001101010010101110101011111111121122221111221121212211222221111222121122121111112121212212212211222211111111111111111111", "positions_angstrom": [[5.554, 1.892, 6.418], [6.562, 4.452, 5.91], [10.26, 9.547, 7.855], [0.335, 1.472, 8.974], [4.855, 10.169, 7.782], [3.696, 0.195, 5.442], [4.064, 3.598, 15.987], [0.95, 10.071, 5.529], [10.24, 8.613, 12.394], [6.982, 8.707, 7.883], [5.445, 3.518, 6.712], [3.414, 9.716, 14.557], [6.234, 0.71, 14.578], [2.313, 3.588, 6.346], [0.058, 5.784, 8.121], [3.854, 6.474, 9.603], [0.668, 6.115, 13.205], [0.138, 5.9, 6.506], [1.889, 1.726, 8.578], [3.624, 8.759, 13.282], [4.656, 7.613, 8.688], [2.348, 6.746, 9.063], [0.842, 7.389, 12.228], [7.469, 3.697, 10.204], [2.177, 0.62, 5.902], [10.296, 10.442, 9.184], [6.36, 6.006, 9.934], [9.397, 5.084, 14.883], [7.116, 10.363, 12.325], [8.821, 9.131, 5.825], [3.919, 3.954, 6.254], [5.776, 3.847, 8.302], [0.394, 7.495, 6.157], [2.238, 0.575, 7.51], [6.264, 9.827, 5.642], [6.054, 9.323, 11.657], [7.304, 8.705, 6.27], [7.218, 1.155, 13.292], [0.985, 5.95, 9.476], [6.312, 5.072, 12.246], [9.138, 10.324, 10.348], [4.324, 6.797, 11.153], [2.274, 8.115, 12.608], [2.721, 3.782, 10.441], [7.601, 5.665, 6.352], [6.919, 4.729, 9.106], [10.339, 1.481, 13.817], [4.554, 9.59, 12.222], [7.612, 5.646, 7.975], [3.808, 4.803, 9.698], [9.173, 5.46, 5.906], [0.158, 0.704, 12.438], [2.057, 3.175, 7.893], [10.387, 9.056, 6.313], [0.932, 9.813, 10.253], [5.102, 0.3, 6.298], [5.901, 6.417, 11.428], [5.566, 8.991, 8.648], [1.266, 4.477, 10.094], [10.344, 9.951, 11.482], [7.34, 3.849, 11.839], [7.103, 7.134, 5.815], [3.778, 5.371, 14.285], [1.957, 2.213, 5.48], [4.878, 6.427, 14.776], [1.336, 4.87, 5.996], [5.936, 9.59, 10.078], [6.617, 7.8, 11.887], [2.875, 3.824, 12.041], [0.463, 6.867, 10.713], [6.732, 2.495, 12.526], [2.776, 1.938, 18.101], [4.707, 2.722, 17.595], [8.53, 6.846, 16.282], [8.244, 6.949, 19.834], [1.256, 7.157, 22.026], [0.732, 8.183, 16.022], [8.376, 4.472, 19.646], [8.256, 5.792, 23.502], [10.006, 4.492, 23.13], [4.759, 1.908, 22.029], [4.759, 5.789, 23.498], [10.01, 5.768, 19.41], [4.811, 1.589, 19.734], [9.868, 0.488, 19.397], [4.736, 8.073, 18.08], [6.504, 9.741, 23.128], [6.509, 4.496, 23.129], [0.388, 0.729, 15.128], [6.57, 0.277, 19.393], [6.505, 8.269, 21.736], [1.214, 4.244, 19.508], [1.256, 1.907, 22.03], [3.537, 1.923, 14.021], [1.255, 8.597, 23.551], [8.254, 0.539, 23.505], [2.75, 3.648, 14.009], [8.132, 8.081, 17.794], [10.004, 9.743, 23.129], [3.007, 3.018, 21.744], [10.007, 3.019, 21.742], [8.253, 8.598, 23.548], [4.76, 3.349, 23.555], [2.086, 6.534, 17.682], [1.278, 1.339, 19.952], [3.692, 4.488, 18.256], [6.174, 3.788, 18.674], [4.753, 0.539, 23.501], [10.006, 8.268, 21.739], [3.006, 8.27, 21.739], [4.763, 0.87, 16.6], [8.256, 7.157, 22.023], [2.714, 5.648, 19.474], [10.133, 7.38, 18.117], [4.755, 7.157, 22.024], [3.008, 4.492, 23.131], [8.196, 1.662, 19.921], [1.257, 5.788, 23.499], [4.899, 9.567, 19.582], [6.604, 5.535, 19.479], [0.575, 2.977, 13.724], [1.218, 6.957, 20.004], [0.076, 6.101, 16.213], [8.488, 9.715, 16.379], [8.257, 3.35, 23.555], [8.294, 9.663, 19.271], [10.004, 5.74, 21.543], [10.114, 2.128, 18.162], [8.256, 1.906, 22.03], [2.858, 9.061, 18.261], [1.256, 3.346, 23.558], [2.999, 0.491, 21.544], [7.548, 3.919, 16.457], [3.006, 5.742, 21.544], [10.002, 0.49, 21.545], [3.197, 0.338, 19.374], [4.756, 8.597, 23.552], [6.504, 0.491, 21.544], [8.259, 3.191, 18.082], [4.61, 6.749, 19.741], [1.253, 0.538, 23.503], [6.508, 5.741, 21.541], [6.509, 3.019, 21.741], [3.005, 9.744, 23.129], [6.291, 9.303, 17.508], [7.789, 5.386, 15.562], [6.797, 0.219, 16.315], [1.272, 8.246, 17.806], [4.336, 6.835, 16.333], [9.905, 4.802, 17.632], [10.156, 4.59, 13.315], [0.376, 9.9, 18.002], [6.996, 1.455, 17.707], [1.249, 2.674, 18.679], [8.84, 4.131, 12.249], [6.478, 6.857, 17.993], [6.374, 5.946, 14.827], [1.591, 4.795, 15.651], [2.733, 2.187, 9.93], [8.686, 1.466, 13.916], [3.189, 5.24, 16.5], [10.336, 9.825, 16.081], [4.712, 7.672, 13.8], [4.285, 0.677, 14.896]]}, "structure_after_r2SCAN": {"cell_angstrom": [10.5, 10.5, 29.0], "elements": "O O O O O O O O O O Si O O Si O Si O Si Si Si O O Si O Si Si O O O O O O O O O Si Si Si Si O O O O Si Si Si Si O O O O O O Si O Si Si Si O Si Si O O O Si O O O O O O O Hf O O Hf O O O Hf Hf O Hf O Hf Hf Hf Hf O Hf O O Hf O O O Hf Hf Hf O O O O O O O O O O O O Hf Hf O Hf Hf O O O Hf O O Hf O O O O O Hf O O O O O O Hf O O Hf O O O O Hf O Al Ga Al O O Ga O O Al O O O O O O Ga Ga O Al", "tags": "00000010100110011001011100111000000101111111001101010010101110101011111111121122221111221121212211222221111222121122121111112121212212212211222211111111111111111111", "positions_angstrom": [[5.554, 1.892, 6.418], [6.562, 4.452, 5.91], [10.26, 9.547, 7.855], [0.335, 1.472, 8.974], [4.855, 10.169, 7.782], [3.696, 0.195, 5.442], [3.233, 3.576, 15.986], [0.95, 10.071, 5.529], [10.036, 8.576, 12.352], [6.982, 8.707, 7.883], [5.445, 3.518, 6.712], [3.012, 9.812, 14.363], [5.814, 0.734, 14.562], [2.313, 3.588, 6.346], [0.058, 5.784, 8.121], [3.825, 6.487, 9.606], [0.37, 6.028, 13.106], [0.138, 5.9, 6.506], [1.889, 1.726, 8.578], [3.347, 8.74, 13.216], [4.656, 7.613, 8.688], [2.309, 6.794, 9.136], [0.603, 7.326, 12.175], [7.428, 3.678, 10.211], [2.177, 0.62, 5.902], [10.296, 10.442, 9.184], [6.376, 5.998, 9.966], [8.786, 5.292, 14.795], [6.906, 10.288, 12.424], [8.821, 9.131, 5.825], [3.919, 3.954, 6.254], [5.776, 3.847, 8.302], [0.394, 7.495, 6.157], [2.238, 0.575, 7.51], [6.264, 9.827, 5.642], [5.904, 9.236, 11.691], [7.304, 8.705, 6.27], [6.888, 1.123, 13.323], [0.943, 5.966, 9.471], [6.29, 5.03, 12.285], [9.063, 10.332, 10.284], [4.294, 6.744, 11.169], [2.061, 8.0, 12.54], [2.677, 3.806, 10.411], [7.601, 5.665, 6.352], [6.919, 4.729, 9.106], [9.963, 1.433, 13.909], [4.368, 9.461, 12.164], [7.612, 5.646, 7.975], [3.778, 4.812, 9.666], [9.173, 5.46, 5.906], [-0.16, 0.664, 12.541], [2.057, 3.175, 7.893], [10.387, 9.056, 6.313], [0.861, 9.849, 10.346], [5.102, 0.3, 6.298], [5.863, 6.36, 11.449], [5.566, 8.991, 8.648], [1.229, 4.49, 10.058], [10.173, 9.947, 11.49], [7.209, 3.734, 11.832], [7.103, 7.134, 5.815], [3.051, 5.507, 14.422], [1.957, 2.213, 5.48], [4.258, 6.439, 14.906], [1.336, 4.87, 5.996], [5.91, 9.521, 10.114], [6.498, 7.742, 12.01], [2.748, 3.903, 12.021], [0.28, 6.861, 10.642], [6.453, 2.414, 12.451], [2.047, 1.848, 18.195], [3.904, 2.714, 17.584], [7.741, 6.678, 16.469], [7.506, 6.806, 19.978], [0.502, 6.99, 22.144], [0.017, 8.148, 16.153], [7.615, 4.358, 19.671], [7.502, 5.625, 23.62], [9.252, 4.325, 23.248], [4.004, 1.741, 22.147], [4.004, 5.622, 23.616], [9.258, 5.655, 19.508], [4.091, 1.513, 19.825], [9.104, 0.4, 19.519], [4.016, 8.023, 18.211], [5.75, 9.574, 23.246], [5.755, 4.329, 23.247], [-0.098, 0.655, 15.261], [5.852, 0.211, 19.473], [5.751, 8.101, 21.854], [0.494, 4.133, 19.623], [0.501, 1.739, 22.148], [3.224, 2.015, 13.882], [0.501, 8.43, 23.669], [7.5, 0.372, 23.623], [2.31, 3.656, 13.923], [7.41, 8.036, 17.87], [9.25, 9.576, 23.247], [2.253, 2.851, 21.862], [9.252, 2.851, 21.86], [7.499, 8.431, 23.666], [4.006, 3.182, 23.673], [1.396, 6.537, 17.816], [0.541, 1.242, 20.064], [2.921, 4.45, 18.27], [5.469, 3.787, 18.503], [3.999, 0.372, 23.618], [9.252, 8.101, 21.857], [2.252, 8.102, 21.856], [4.226, 0.964, 16.503], [7.502, 6.989, 22.141], [1.974, 5.562, 19.56], [9.394, 7.318, 18.253], [4.001, 6.99, 22.142], [2.253, 4.325, 23.249], [7.446, 1.544, 20.07], [0.503, 5.621, 23.617], [4.172, 9.499, 19.689], [5.875, 5.443, 19.568], [0.237, 2.926, 13.874], [0.463, 6.829, 20.128], [-0.644, 6.109, 16.336], [7.814, 9.632, 16.453], [7.503, 3.182, 23.673], [7.55, 9.551, 19.399], [9.249, 5.573, 21.661], [9.381, 2.034, 18.283], [7.502, 1.739, 22.148], [2.106, 9.032, 18.404], [0.501, 3.179, 23.676], [2.245, 0.324, 21.662], [7.1, 3.696, 16.294], [2.252, 5.574, 21.662], [9.248, 0.323, 21.663], [2.463, 0.268, 19.503], [4.002, 8.43, 23.67], [5.749, 0.324, 21.662], [7.567, 3.123, 18.045], [3.857, 6.631, 19.871], [0.499, 0.371, 23.621], [5.754, 5.574, 21.659], [5.755, 2.852, 21.859], [2.251, 9.577, 23.247], [5.55, 9.285, 17.574], [7.17, 5.262, 15.538], [6.152, 0.191, 16.364], [0.534, 8.205, 17.934], [3.675, 6.861, 16.448], [9.23, 4.722, 17.725], [9.808, 4.601, 13.458], [-0.383, 9.831, 18.125], [6.455, 1.325, 17.806], [0.512, 2.576, 18.783], [8.697, 3.805, 12.351], [5.742, 6.874, 18.193], [5.64, 5.698, 14.987], [0.829, 4.909, 15.7], [2.714, 2.2, 9.941], [8.319, 1.45, 14.01], [2.438, 5.288, 16.498], [9.662, 9.812, 16.182], [4.366, 7.708, 13.958], [3.89, 0.743, 14.756]]}, "run_times": ["melt and quench of 2 cells with the learned potential PET-MAD, 64 runs (164 atoms): 2,013 to 5,082 s each on 4 vCPUs (AMD EPYC, Intel Xeon).", "r²SCAN relaxation, 128 runs (164 atoms): 107 to 628 s each on 16 vCPUs (AMD EPYC, Intel Xeon).", "HSE06 single point, 4 runs (164 atoms): 346 to 918 s each on 16 vCPUs (AMD EPYC, Intel Xeon)."]}